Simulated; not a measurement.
{"formula": "Ni3TeO6", "space_group": "R3", "property": "sound speeds, the Debye temperature, and rough estimates of the thermal conductivity", "method": {"name": "Christoffel's equation for sound, starting from the crystal as relaxed in LDA", "program": "dft", "run_in": "LDA", "by_quantity": ["Debye temperature, longitudinal speed of sound, transverse speed of sound: LDA, from the elastic constants"], "in_general": "The elastic constants, from strained cells in the ground state's own method, give the speeds and the Debye temperature. Cahill's model gives the conductivity of a glass, and Slack's formula a rough one for the crystal, with no scattering calculated and the anharmonicity guessed from Poisson's ratio. In our test on 51 measured crystals, with r²SCAN's elastic constants, Slack's was typically off by a factor of 2.6, either way. The ground state's own program gives the stresses. Our own scripts fit the elastic constants to them, and apply the published formulas.", "caveats": ["The ground state's runs didn't search the filling of the open d or f shell, so a state of lower energy, perhaps with a gap, may have been missed."]}, "values": {"longitudinal_sound_speed_of_a_polycrystal_in_km/s": 6.78, "shear_sound_speed_of_a_polycrystal_in_km/s": 3.33, "Debye_mean_of_the_sound_speeds_in_km/s": 3.74, "highest_sound_speed_in_any_direction_in_km/s": 6.95, "lowest_sound_speed_in_any_direction_in_km/s": 3.14, "acoustic_impedance_of_a_polycrystal_in_MRayl": 45.8, "Debye_temperature_from_the_elastic_constants_in_K": 520, "least_lattice_thermal_conductivity_at_300_K_by_Cahill's_model_in_W/(m_K)": 1.3, "lattice_thermal_conductivity_at_300_K_by_Slack's_formula_in_W/(m_K)": null}, "structure": {"cell": {"a": 5.009, "c": 13.572}, "sites": [["Ni", "3a", 0, 0, 0], ["Ni", "3a", 0, 0, 0.2003], ["Ni", "3a", 0, 0, 0.497], ["Te", "3a", 0, 0, 0.6962], ["O", "9b", 0.0267, 0.6622, 0.7628], ["O", "9b", 0.025, 0.3644, 0.2641]], "relaxed_in": "LDA", "starting_structure": "a measured one from the Crystallography Open Database"}, "notes_on_the_results": {"notes": ["Sound, from the elastic constants by the DFT code's LDA: in a polycrystal 6.78 km/s lengthwise and 3.33 in shear, from a bulk modulus of 210 GPa, a shear modulus of 75.0 GPa and a density of 6.75 g/cm³. Its acoustic impedance is 45.8 MRayl.", "The three waves' speeds in km/s are 6.89, 3.46 and 3.34 along a; 6.36, 3.46 and 3.46 along c. Over all directions they range from 3.14 to 6.95.", "Debye temperature: 520 K, from a mean speed of 3.74 km/s, which is over the single crystal's directions and weights the slowest waves most.", "Cahill's model gives 1.30 W/(m K) at 300 K for the conductivity that its lattice would have as a glass, which is roughly the least that it could have.", "In LDA it is a metal, whose electrons carry and scatter heat, so Slack's estimate is left out."]}, "run_times": {"this_calculation": ["LDA relaxation in a fixed cell for the elastic constants, 5 runs (10 atoms, 14×14×14 k-mesh, spin-polarised): from 4.3 min (5 steps) to 12 min (6 steps) on 16 vCPUs (AMD EPYC), summing to 47 min."]}}